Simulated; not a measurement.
{"material": "A free film of polar orthorhombic (Pca2₁) ZrO2 with (101) faces, 4 layers of cations thick, at its crystal's own lattice, with 3 × (H2O taken up) on each face of the cell, with 1 × (H⁺ taken off on the polarisation's positive face and H⁺ added on its negative one) in the cell", "series": ["A free film of polar orthorhombic (Pca2₁) ZrO2 with (101) faces, at its crystal's own lattice, with 3 × (H2O taken up) on each face of the cell, with 1 × (H⁺ taken off on the polarisation's positive face and H⁺ added on its negative one) in the cell. What changes is the thickness.", "A free film of a compound in the phase polar orthorhombic (Pca2₁) with (101) faces, 4 layers of cations thick, at its crystal's own lattice, with 3 × (H2O taken up) on each face of the cell, with 1 × (H⁺ taken off on the polarisation's positive face and H⁺ added on its negative one) in the cell. What changes is the compound."], "method": "Plane-wave PAW DFT in VASP 6.6.1, with static nuclei and a 600 eV cutoff, on a neutral periodic film of Zr8O22H12 with 14 Å of vacuum and a dipole correction. It was cut from the crystal's r²SCAN+rVV10 structure (indexed on a cell of 5.273, 5.062 and 5.085 Å at 90.0°, 90.0° and 90.0°), with a face of 5.062 × 7.325 Å at 90.0°. Energies are on a 2×1 k-mesh that is shifted off Γ. Levels are on a 2×2 one with Γ, which can miss a band's edge, and so are HSE06's energies, as differences from r²SCAN+rVV10's. One-shot HSE06 is HSE06's energy and levels on r²SCAN+rVV10's orbitals, without self-consistency. There is no vibrational energy, substrate or electrode. The learned potential PET-MAD, with an electrostatic term of ours, relaxed 1389 arrangements of a face on 1 cut of the crystal, with the inside held, and then 48 whole films. It also relaxed 4 starts made from the forms that like films take at another thickness or strain, in a smaller cell or in a like compound. With steps from PET-MAD, r²SCAN+rVV10 relaxed 3 structures, and this is the lowest that keeps the phase. The others ended +0.02 and +0.03 eV from it. No larger cell was searched, and no other phase unless this film or a like one fell into it. Every atom was free, with no symmetry. The other functionals' values are single points on that structure and on its crystal's. By our own marks, a film keeps its phase if at most a twentieth of its middle layers' bonds break, as few are new, and as vectors they lie within 0.35 Å of the crystal's on average. A bond that moves by over 1.2 Å counts as broken.", "known_errors": ["We have no measured energy for this sort of ending.", "The crystals' ionisation energies in HSE06, one-shot or self-consistent, against 9 from photoemission on oxides and GaN: 7% off on average (our mark is 10%), and 3 are too large in size; the changes between them are 71% off (mark 50%), and 24 of 27 go the right way. This missed our marks.", "A search with twice the effort, from another seed, found a lower form, by over 0.02 J/m², in 3 of 34 films with an ending or moved ions that keep their phase. The largest gain was 0.09 J/m², or 8% of their mean surface energy.", "The records give the forms so found, but a film with no such start may have missed as much.", "With hydrogen on the faces, the levels depend on which of several nearly tied arrangements is lowest. In 33 of our first 94 watered films with several forms, those within 0.1 eV of each other differed by over 0.5 eV in the vacuum's step, and by up to 1.9 eV, or 30% of an ionisation energy.", "In PBEsol, Quantum ESPRESSO's energies for each area differ from VASP's by 1.1% on average, in 82 of our bare films.", "On average over the 319 of our bare ZrO2 films that had both, one-shot HSE06 differs from self-consistent HSE06 by 0.2% in the energy for each area, +0.05 eV (+0.6%) in the ionisation energy and +0.12 eV (+2.4%) in the gap."], "doubts": ["Some of these results are doubtful; see the notes after them."], "thickness_at_the_crystal's_density_nm": 0.73, "r²SCAN+rVV10_phase": "Of the 31 bonds that its middle has as cut, it has broken 0, and it has made 0 new. As vectors they lie 0.15 Å from the crystal's. The coordination there is 6.9. So it keeps its phase.", "energies": {"about": "The film's energy over that of its crystal and the gases, for the area of its two faces, so it's their mean. The cell takes up 6 H2O, as free molecules at 0 K.", "surface_energy_J_per_m2": {"r²SCAN+rVV10": -0.111, "r²SCAN": -0.153, "PBEsol": -0.189, "LDA": -0.443, "one-shot HSE06": -0.035, "HSE06": -0.04}, "the_compound's_usual_phase": "monoclinic (P2₁/c)", "the_film's_energy_over_that_phase's_crystal_and_the_gases_meV_per_cation": {"r²SCAN+rVV10": -29.3, "r²SCAN": -38.6, "PBEsol": -57.3, "LDA": -216.1, "one-shot HSE06": 42.4, "HSE06": 39.3}, "its_own_crystal's_part_of_that_meV_per_cation": {"r²SCAN+rVV10": 34.8, "r²SCAN": 50.0, "PBEsol": 52.3, "LDA": 40.1, "one-shot HSE06": 62.4, "HSE06": 62.7}, "coverage": "8.09 × (H2O taken up) per nm²", "energy_of_the_change_from_the_bare_film_eV": {"for": "the whole cell", "r²SCAN+rVV10": -9.626, "r²SCAN": -8.769, "PBEsol": -8.371, "LDA": -10.524, "one-shot HSE06": -7.661, "HSE06": -7.675, "methods_agree_on_the_sign": "yes"}}, "r²SCAN+rVV10_stress": {"about": "The film's stress beyond its crystal's, as the mean of its two faces. It's positive where a face would shrink, and x is along the cell's first axis.", "surface_stress_N_per_m": {"xx": 0.64, "yy": 0.89, "xy": -0.71}}, "r²SCAN+rVV10_polarisation": {"the_crystal's_bound_charge_by_formal_charges": "0.91 e on each face of the cell (39 μC/cm²), positive on the bottom", "opposite_charge_of_the_moved_ions_e": 1, "cations'_mean_shift_against_the_anions_along_x_y_and_the_normal_A": {"in_the_crystal": [0.0, -0.201, -0.208], "in_the_film's_middle": [0.036, -0.279, -0.253]}, "about_that_shift": "The film's is the crystal's, plus the mean change in each middle cation's offset from the centre of the 8 anions that are its nearest in the unstrained crystal.", "that_shift_in_the_middle_along_the_crystal's_as_percent_of_it": 130}, "levels_eV": {"the_top's_vacuum_over_the_bottom's": {"r²SCAN+rVV10": 0.36, "r²SCAN": 0.36, "PBEsol": 0.36, "LDA": 0.38, "HSE06": 0.33}, "about_the_edges": "Against the vacuum beside each face. The film's own edges are its last filled and first empty levels, wherever in the film they lie. The crystal's edges are those of the bulk, placed by the mean potential at the middle layers' cations, so they leave out surface states and confinement.", "the_film's_own_edges": {"r²SCAN+rVV10": {"top": {"ionisation_energy": 5.96, "electron_affinity": 1.44}, "bottom": {"ionisation_energy": 5.6, "electron_affinity": 1.08}, "gap": 4.52}, "one-shot HSE06": {"top": {"ionisation_energy": 6.7, "electron_affinity": 1.23}, "bottom": {"ionisation_energy": 6.35, "electron_affinity": 0.88}, "gap": 5.47}, "HSE06": {"top": {"ionisation_energy": 6.63, "electron_affinity": 1.28}, "bottom": {"ionisation_energy": 6.3, "electron_affinity": 0.95}, "gap": 5.35}}, "the_crystal's_edges": {"r²SCAN+rVV10": {"top": {"ionisation_energy": 5.91, "electron_affinity": 1.53}, "bottom": {"ionisation_energy": 5.56, "electron_affinity": 1.17}, "gap": 4.38}, "one-shot HSE06": {"top": {"ionisation_energy": 6.66, "electron_affinity": 1.05}, "bottom": {"ionisation_energy": 6.3, "electron_affinity": 0.7}, "gap": 5.6}, "HSE06": {"top": {"ionisation_energy": 6.6, "electron_affinity": 1.1}, "bottom": {"ionisation_energy": 6.27, "electron_affinity": 0.77}, "gap": 5.5}}, "change_in_the_crystal's_ionisation_energy_from_the_bare_film_as_the_faces'_mean": {"r²SCAN+rVV10": -0.6, "one-shot HSE06": -0.6, "HSE06": -0.59, "methods_agree_on_the_sign": "yes"}}, "r²SCAN+rVV10_structure": {"about": "Coordinations are Hoppe's effective ones, with their weighted bond lengths. An anion's charge is Bader's, with its hydrogens'. A face's anions are those down to 1.2 Å under its outer layer of cations.", "space_group_within_0.05_A": "P1", "its_cut_leaves_two_like_faces": false, "the_crystal": {"coordination": 6.8, "bond_A": 2.148, "bader_charge_e": 2.68, "anions": ["4 O on 3 cations at 2.12 Å, -1.33 e", "4 O on 4 cations at 2.19 Å, -1.35 e"]}, "layers_of_cations_from_the_top": {"coordination": [6.5, 6.9, 7.0, 6.0], "bond_A": [2.15, 2.153, 2.178, 2.112], "bader_charge_e": [2.68, 2.69, 2.68, 2.68]}, "spacings_between_them_A": [1.759, 1.929, 1.642], "their_changes_from_the_crystal's_percent": [-3.9, 5.4, -10.3], "each_face's_anions_and_any_foreign_ones_inside": {"top": ["3 O on 3 cations at 2.12 Å, -1.32 e", "1 OH on 1 cation at 2.23 Å, -0.70 e", "2 OH on 2 cations at 2.22 Å, -0.71 e", "2 OH2 on 1 cation at 2.37 Å, -0.00 e"], "bottom": ["1 O on 2 cations at 2.01 Å, -1.28 e", "2 O on 3 cations at 2.12 Å, -1.33 e", "1 OH on 1 cation at 2.11 Å, -0.71 e", "1 OH on 2 cations at 2.29 Å, -0.71 e", "1 OH on 3 cations at 2.30 Å, -0.70 e", "1 OH2 on 1 cation at 2.29 Å, -0.01 e"]}, "cell_A": [[5.062, 0.0, 0.0], [0.0, 7.325, 0.0], [0.0, 0.0, 24.7]], "fractional_positions": {"H": "0.8783 0.3310 0.7173; 0.8269 0.7988 0.7092; 0.3932 0.1276 0.6961; 0.7794 0.5886 0.6956; 0.2593 0.3156 0.6886; 0.1128 0.0061 0.6452; 0.1091 0.5776 0.6434; 0.6660 0.8016 0.3582; 0.8313 0.2280 0.3515; 0.2459 0.8337 0.3031; 0.0826 0.0186 0.2943; 0.1201 0.5709 0.2827", "O": "0.6987 0.7138 0.6948; 0.4362 0.2556 0.6937; 0.9422 0.3875 0.6846; 0.9230 0.0069 0.6506; 0.0898 0.6518 0.6112; 0.4770 0.0254 0.6089; 0.5709 0.5174 0.6081; 0.0771 0.2685 0.5768; 0.9244 0.8897 0.5376; 0.4496 0.7713 0.5367; 0.5435 0.2776 0.5331; 0.9261 0.5315 0.5014; 0.0763 0.1705 0.4687; 0.5330 0.0248 0.4631; 0.4505 0.5382 0.4628; 0.0690 0.8086 0.4241; 0.8733 0.4835 0.3957; 0.4009 0.2987 0.3869; 0.5297 0.7942 0.3853; 0.8608 0.1236 0.3746; 0.2488 0.9742 0.3081; 0.2409 0.6295 0.3071", "Zr": "0.7281 0.2587 0.6158; 0.7153 0.7869 0.6037; 0.2764 0.5017 0.5435; 0.2733 0.0418 0.5337; 0.7359 0.7551 0.4684; 0.7269 0.2995 0.4525; 0.2563 0.0434 0.3984; 0.2405 0.5567 0.3896"}}, "notes_on_the_results": {"doubts": ["The bare film that its change counts from is only metastable, 0.19 J/m² over one that has left the phase, in r²SCAN+rVV10."]}, "run_times": ["a crystal's r²SCAN+rVV10 relaxation in VASP, with steps from PET-MAD, 10 runs (12 to 24 atoms): 274 to 1,537 s each on 16 vCPUs (AMD EPYC, Intel Xeon).", "a search of the faces with the learned potential PET-MAD, 5 runs (24 to 42 atoms): 128 to 835 s each on 16 vCPUs (AMD EPYC, Intel Xeon).", "a film's r²SCAN+rVV10 relaxation in VASP, with steps from PET-MAD, 3 runs (42 atoms): 249 to 368 s each on 16 vCPUs (AMD EPYC).", "relaxations with the learned potential PET-MAD, 5 runs (24 to 42 atoms): 37 to 41 s each on 8 vCPUs (AMD EPYC, Intel Xeon).", "a film's single points in VASP, in r²SCAN+rVV10, r²SCAN, PBEsol and the LDA, with Bader's charges by critic2 (42 atoms): 340 s on 16 vCPUs (AMD EPYC).", "a film's one-shot HSE06 single point in VASP, after one in r²SCAN+rVV10, 2 runs (24 to 42 atoms): 312 to 388 s each on 16 vCPUs (AMD EPYC, Intel Xeon).", "a film's HSE06 single point in VASP, after one in r²SCAN+rVV10 (42 atoms): 2,542 s on 32 vCPUs (AMD EPYC).", "a crystal's single points in VASP, in r²SCAN+rVV10, r²SCAN, PBEsol and the LDA, with Bader's charges by critic2 (12 atoms): 180 s on 8 vCPUs (AMD EPYC).", "a crystal's one-shot HSE06 single point in VASP, after one in r²SCAN+rVV10, 3 runs (12 atoms): 143 to 197 s each on 8 vCPUs (AMD EPYC, Intel Xeon).", "a crystal's HSE06 single point in VASP, after one in r²SCAN+rVV10, 3 runs (12 atoms): 1,148 to 1,358 s each on 32 vCPUs (AMD EPYC).", "a crystal's single points in VASP, in r²SCAN+rVV10, r²SCAN, PBEsol and the LDA, with Bader's charges by critic2, 2 runs (12 atoms): 179 to 240 s each on 16 vCPUs (AMD EPYC).", "a film's r²SCAN+rVV10 relaxation in VASP, with steps from PET-MAD, 3 runs (24 atoms): 404 to 586 s each on 8 vCPUs (AMD EPYC, Intel Xeon).", "a film's single points in VASP, in r²SCAN+rVV10, r²SCAN, PBEsol and the LDA, with Bader's charges by critic2 (24 atoms): 301 s on 8 vCPUs (AMD EPYC).", "a film's HSE06 single point in VASP, after one in r²SCAN+rVV10 (24 atoms): 1,018 s on 16 vCPUs (Intel Xeon).", "a crystal's r²SCAN+rVV10 relaxation in VASP, with steps from PET-MAD, 2 runs (12 atoms): 330 to 446 s each on 8 vCPUs (Intel Xeon).", "a molecule's r²SCAN+rVV10 relaxation in VASP, and its single points in the other functionals (3 atoms): 457 s on 16 vCPUs (AMD EPYC)."]}